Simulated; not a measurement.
{"formula": "LiPaCl6", "space_group": "C2/m", "property": "spin–orbit splittings at the band edges", "method": {"name": "r²SCAN with spin–orbit coupling", "program": "dft", "known_error": "In our tests on 11 semiconductors with no atom heavier than tellurium, r²SCAN's split-off energies were typically 5% under the measured ones (in Carrier and Wei, arXiv:cond-mat/0403409), while its gaps are usually too narrow, and its spin splittings have had only one test against measurement (Sakano et al., arXiv:1205.3005)."}, "notes": ["The bands, and so the gap, were made self-consistent with spin–orbit coupling, with no atom moved.", "The crystal has an inversion, which with time reversal keeps every level twofold, so no band's spins are split.", "Coordinates of k are in the reciprocal axes of the conventional cell.", "The remaining notes are on the crystal's structure and ground state.", "Few compounds of Pa have been made, so a missing competing phase is likelier than usual.", "Where empty 5f levels set the gap, that in r²SCAN+rVV10 can be far narrower than a hybrid functional's, and we haven't tested it against measurement.", "With spin–orbit coupling a gap in r²SCAN+rVV10 is usually too narrow, so it needn't be nearer the real one than the gap without."], "structure": {"cell": {"a": 6.364, "b": 10.959, "c": 6.354, "beta": 108.5}, "sites": [["Li", "2a", 0, 0, 0], ["Pa", "2d", 0, 0.5, 0.5], ["Cl", "4i", 0.2523, 0, 0.7445], ["Cl", "8j", 0.25, 0.3405, 0.753]], "relaxed_in": "r²SCAN+rVV10", "starting_structure": "a calculated one from the Alexandria database"}, "values": {"r²SCAN_gap_without_the_coupling_eV": 2.77, "r²SCAN_gap_with_the_coupling_eV": 2.63, "valence_top_at": "near k = (0.58, 0.01, −0.59)", "conduction_bottom_at": "Γ", "valence_spin_splitting_meV": 0, "valence_spin_splitting_coefficient_α_eV_Å": 0, "conduction_spin_splitting_meV": 0, "conduction_spin_splitting_coefficient_α_eV_Å": 0}, "ground_state": {"method": "r²SCAN+rVV10", "program": "dft", "energy_above_hull_meV_per_atom": 0, "magnetic_order": "none"}, "notes_on_the_results": {"notes": ["Without the coupling, neither edge is a threefold level that lies clear of the other bands, so no split-off energy is given."]}, "run_times": {"this_property": ["r²SCAN single point, 2 runs (8 atoms): 6 s (45 k-points) and 8 s (192 k-points) on 4 vCPUs (AMD EPYC).", "r²SCAN single point with band energies, 3 runs (8 atoms, 45 k-points): from 8 s (bands at 34 k-points) to 12 s (bands at 85 k-points) on 4 vCPUs (AMD EPYC), summing to 28 s.", "r²SCAN+SOC single point with band energies (8 atoms, 45 k-points, with a search for the band edges over many further k-points): 10 s on 16 vCPUs (AMD EPYC).", "Together these used 5.5 vCPU-minutes."]}}